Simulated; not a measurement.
{"formula": "VW2Si6", "space_group": "C222", "property": "relaxed structure and formation energy", "method": {"name": "r²SCAN", "program": "our DFT code", "known_error": "On alloys and other crystals with few anions or none in our tests, it missed measured formation enthalpies by 0.05 eV per atom and volumes by 1.5% on average. Its competing phases and elements may have used any of our builds. Put on one zero, their energies agreed within 0.13 meV per atom in nine of ten, but about one magnetic run in fifty ended in another state."}, "notes": ["A learned potential took the relaxation's first steps, and DFT finished it. No distortion of lower symmetry was looked for, except any that an order of spins or orbitals brings, so the crystal may be unstable against one.", "The values with spin–orbit coupling rest on a further run, with no atom moved. All the others leave it out. In our tests on six compounds, our DFT code and VASP differed by 0.01 eV per atom on average in the coupling's effect on the formation energy.", "The hull is built from a list of measured and predicted phases of these elements, in the same method. Most of those were relaxed by a learned potential and then loosely by DFT, which in a few left the potential's cell as it was.", "In our tests the cohesive energies of 22 transition metals missed by 0.4 eV per atom on average, and a compound carries its elements' errors in proportion.", "The states at the Fermi level are averaged over about 0.1 eV.", "A label such as Si1 counts that element's sites, in the structure's order.", "The formation energy is relative to bcc V, bcc W and diamond Si.", "Our list of phases has no other structure of this formula, so none was compared."], "values": {"formation_energy_eV_per_atom": -0.331, "energy_above_hull_meV_per_atom": 32, "cohesive_energy_eV_per_atom": 5.73, "band_gap_eV": 0.0, "states_at_fermi_level_per_eV_per_atom": 0.24, "unenhanced_sommerfeld_coefficient_mJ_per_K2_per_mol_of_atoms": 0.57, "density_g_per_cm3": 8.28, "volume_Å3_per_atom": 13.08, "magnetic_order": "none", "formation_energy_with_spin_orbit_eV_per_atom": -0.315, "band_gap_with_spin_orbit_eV": 0.0, "states_at_fermi_level_with_spin_orbit_per_eV_per_atom": 0.24, "dimensions_of_bonding": 3, "is_polar": false, "nearest_neighbours_Å": {"Si–Si": 2.48, "V–Si": 2.5, "W–Si": 2.54}, "neighbours": {"V": "10 Si (4 at 2.50, 4 at 2.62 and 2 at 2.71 Å) and 4 W at 3.15 Å", "W": "10 Si at 2.54 to 2.67 Å, 2 W at 3.14 Å and 2 V at 3.15 Å", "Si1": "5 Si (2 at 2.48, 1 at 2.55 and 2 at 2.70 Å), 2 W at 2.54 Å and 3 V (2 at 2.62 and 1 at 2.71 Å)", "Si2": "5 Si at 2.48 to 2.71 Å, 1 V at 2.50 Å and 4 W at 2.57 to 2.67 Å"}, "lowest_mixture_of_other_formulas": [{"formula": "WSi2", "space_group": "I4/mmm", "share_of_atoms": 0.667, "formation_energy_eV_per_atom": -0.312, "structure_is_from": "the Materials Project"}, {"formula": "VSi2", "space_group": "P6_222", "share_of_atoms": 0.333, "formation_energy_eV_per_atom": -0.464, "structure_is_from": "the Materials Project"}], "energy_above_that_mixture_meV_per_atom": 32}, "structure": {"cell": {"a": 4.58, "b": 7.963, "c": 6.454}, "sites": [["V", "2a", 0, 0, 0], ["W", "4k", 0.25, 0.25, 0.6659], ["Si", "4g", 0, 0.3397, 0], ["Si", "8l", 0.2475, 0.4199, 0.328]], "relaxed_in": "r²SCAN", "before_relaxation": {"source": "a calculated one from the Alexandria database", "space_group": "C222", "cell": {"a": 4.615, "b": 8.024, "c": 6.493}, "sites": [["V", "2a", 0, 0, 0], ["W", "4k", 0.25, 0.25, 0.6662], ["Si", "4g", 0, 0.3399, 0], ["Si", "8l", 0.2475, 0.4198, 0.3281]]}}, "notes_on_the_results": {"notes": ["The relaxed crystal is itself among the listed phases, one from Alexandria.", "No lower state came from starting with parallel or opposed spins. The first, coarse run had moments, which died in the relaxation."]}, "run_times": {"relaxation_and_ground_state": ["The learned potential PET-OMat, first guess at the structure, which DFT may not use (9 atoms): 9 s on 4 vCPUs (Intel Xeon).", "Our DFT code, r²SCAN single point, 8 runs (9 atoms): from 8 s (320 k-points, light settings) to 22 s (768 k-points) on 4 vCPUs (AMD EPYC), summing to 2.1 min.", "Our DFT code, r²SCAN single point, 4 runs (18 atoms, spin-polarised, light settings): from 15 s (160 k-points) to 30 s (192 k-points) on 16 vCPUs (AMD EPYC), summing to 76 s.", "Our DFT code, r²SCAN relaxation, 2 runs (9 atoms, 320 k-points, spin-polarised, 6 steps): 15 s each on 16 vCPUs (AMD EPYC).", "Our DFT code, r²SCAN single point with band energies (9 atoms, 400 k-points, bands at 301 k-points): 12 s on 16 vCPUs (AMD EPYC).", "Our DFT code, r²SCAN single point with density of states (9 atoms, 245 k-points, 1,960-point k-mesh for the density of states): 9 s on 16 vCPUs (AMD EPYC).", "Our DFT code, r²SCAN+SOC single point with density of states (9 atoms, 245 k-points, 1,960-point k-mesh for the density of states): 54 s on 16 vCPUs (AMD EPYC).", "Together these used 57 vCPU-minutes."]}}